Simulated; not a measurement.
{"formula": "MnPt5Bi", "space_group": "P4/mmm", "property": "electric field gradients and quadrupole couplings", "method": {"name": "r²SCAN", "program": "dft", "known_error": "These runs use the DFT code's usual PAW data, as the ground state did."}, "notes": ["Spin–orbit coupling is left out, which can move the gradients at and beside Pt and Bi. In our tests it moved some heavy elements' by next to nothing, and Bi's in Bi₂Se₃ by over half.", "The gradients are those of the magnetic state, whose order, uneven filling of the orbitals or slight distortion can give a site a gradient or an asymmetry that the structure's symmetry forbids. Where it makes a site's atoms differ, the largest is given. An NQR line leaves out the hyperfine field of that order, which would split it.", "The remaining notes are on the crystal's structure and ground state.", "r²SCAN can give a metal moments that are too large, or that the real one lacks, and can choose the wrong order."], "caution": "Some of these results are doubtful; see the notes after them.", "values": {"sites": {"Mn": {"Vzz_1e21_V_per_m2": -0.45, "asymmetry": 0.0, "isotope": "55Mn", "quadrupole_coupling_size_MHz": 3.58, "highest_NQR_line_MHz": 1.07}, "Pt1": {"Vzz_1e21_V_per_m2": -7.56, "asymmetry": 0.0}, "Pt2": {"Vzz_1e21_V_per_m2": 9.29, "asymmetry": 0.55}, "Bi": {"Vzz_1e21_V_per_m2": -13.5, "asymmetry": 0.0, "Vzz_axis": "along c", "isotope": "209Bi", "quadrupole_coupling_size_MHz": 137, "highest_NQR_line_MHz": 22.9}}}, "structure": {"cell": {"a": 3.93, "c": 7.952}, "sites": [["Mn", "1a", 0, 0, 0], ["Pt", "1c", 0.5, 0.5, 0], ["Pt", "4i", 0, 0.5, 0.2439], ["Bi", "1d", 0.5, 0.5, 0.5]], "relaxed_in": "r²SCAN", "starting_structure": "a calculated one from the Alexandria database"}, "ground_state": {"method": "r²SCAN", "program": "dft", "energy_above_hull_meV_per_atom": 53, "magnetic_order": "ferromagnetic"}, "notes_on_the_results": {"notes": ["The gradients are for atoms at rest. Vzz is the tensor's principal value of largest size. A coupling is the size of eQVzz/h, for the isotope's tabulated quadrupole moment Q (Stone, IAEA, INDC(NDS)-0833, 2021, and for Bi arXiv:2503.19488). A site's number counts its element's sites in the structure's order.", "By Löwdin's projections in the DFT code, Bi's p orbital along the axis of Vzz holds 1.11 electrons, and the two across it 1.05 each on average. These counts move charge from anions to cations, so they compare only between sites with like neighbours, and to about 0.03 electron. In our tests an imbalance of under 0.2 electron followed the gradient poorly.", "The gradient at Pt1 and Pt2 is what is left of large parts that cancel.", "At Mn, Pt1 and Pt2, a coarser mesh of k-points may change the gradient by up to a quarter, or by 0.04 × 10²¹ V/m² where it is small.", "We haven't compared a gradient at Pt1 and Pt2 with measurement, so the known error doesn't cover it."]}, "run_times": {"this_property": ["r²SCAN single point with electric field gradients (7 atoms, 3,150 k-points, spin-polarised): 38 s on 16 vCPUs (Intel Xeon).", "r²SCAN single point with electric field gradients on a coarser k-mesh as a check (7 atoms, 1,536 k-points, spin-polarised): 2.5 min on 4 vCPUs (Intel Xeon).", "r²SCAN single point (7 atoms, 784 k-points, spin-polarised): 92 s on 4 vCPUs (AMD EPYC).", "Together these used 26 vCPU-minutes."]}}